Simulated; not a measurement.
{"formula": "Pt3TeS8", "space_group": "R-3m", "property": "band gap under pressure", "method": {"name": "r²SCAN+rVV10, from cells of slightly less and more volume with the shape and atoms relaxed, at 0 K", "program": "dft", "known_error": "In our tests of r²SCAN on nine mostly stiff crystals without moments, the gap's dE/d ln V was on average 1.0 eV from the measured one and its dE/dP 7 meV per GPa, though a soft crystal's error per GPa can be many times that."}, "notes": ["Its molecules, chains or layers are only weakly bound to one another, so the modulus, and any slope per GPa, is rough.", "The slopes leave out spin–orbit coupling, which can change them.", "The remaining notes are on the crystal's structure and ground state.", "Without spin–orbit coupling, a narrow gap in r²SCAN+rVV10 of a compound of Sb, Te, Hg or Tl can be too wide as well as too narrow."], "caution": "Some of these results are doubtful; see the notes after them.", "structure": {"cell": {"a": 7.125, "c": 17.162}, "sites": [["Pt", "9d", 0.5, 0, 0.5], ["Te", "3b", 0, 0, 0.5], ["S", "6c", 0, 0, 0.2389], ["S", "18h", 0.1519, 0.8481, 0.0866]], "relaxed_in": "r²SCAN+rVV10", "starting_structure": "a calculated one from the Alexandria database"}, "values": {"gap_slope_with_pressure_meV_per_GPa": null, "gap_slope_with_log_volume_eV": null, "least_direct_gap_slope_with_log_volume_eV": 0.39, "hydrostatic_bulk_modulus_GPa": 29.2}, "ground_state": {"method": "r²SCAN+rVV10", "program": "dft", "energy_above_hull_meV_per_atom": 78, "band_gap_eV": 0.26, "band_gap_with_spin_orbit_eV": 0.3, "magnetic_order": "none"}, "notes_on_the_results": {"notes": ["With 1% less and more volume (steps of 0.01 in ln V), and the shape and atoms relaxed, the pressure changes by +0.31 and −0.28 GPa, which is a bulk modulus of 29.2 GPa. Each 1% of volume changes a by 0.09% and c by 0.81%.", "The r²SCAN+rVV10 gap changes by −19 meV when squeezed and by +13 meV when stretched. Those make no single slope. The squeezed side alone gives a dE/d ln V of 1.93 eV and the stretched side 1.28, and neither counts as a result.", "The least direct gap changes by −4 meV when squeezed and by +4 meV when stretched, so its dE/d ln V is 0.39 eV and its dE/dP is −13.4 meV per GPa.", "A slope of under 1 eV in the volume is within the method's error, so even its sign is unsure.", "The remaining notes are on the crystal's structure and ground state.", "The crystal's relaxation began in space group C2/m with 12 atoms in the primitive cell, and ended within 0.03 Å of the higher symmetry of space group R-3m."]}, "run_times": {"this_property": ["r²SCAN+rVV10 relaxation in a fixed cell, 7 runs (12 atoms, 162 k-points): from 8 s (1 step) to 18 s (5 steps) on 16 vCPUs (AMD EPYC), summing to 85 s.", "r²SCAN+rVV10 single point with band energies, 3 runs (12 atoms): from 11 s (96 k-points, bands at 152 k-points) to 14 s (105 k-points, bands at 152 k-points) on 16 vCPUs (AMD EPYC), summing to 37 s.", "Together these used 33 vCPU-minutes."]}}